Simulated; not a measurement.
{"formula": "CuAs2O4", "space_group": "P4_2/mbc", "property": "the elastic constants, and the bulk, shear and Young's moduli", "method": {"name": "small strains, starting from the crystal as relaxed in r²SCAN+rVV10", "program": "our DFT code", "run_in": "r²SCAN+rVV10", "as_run": ["Our DFT code strained the relaxed crystal, in r²SCAN+rVV10."], "by_quantity": ["bulk modulus: r²SCAN+rVV10, Hill's mean"], "in_general": "The cell is strained slightly along each independent direction, its atoms are relaxed, and the elastic constants are read from the stresses, in the ground state's own method and magnetic order. The moduli are Hill's means for a dense polycrystal at 0 K. They say how a perfect crystal gives at first, and nothing of when it yields or breaks. Our DFT code, VASP or ABINIT gives the forces and stresses, and our own scripts fit the constants to them. Outside our DFT code they also relax the atoms, and they correct VASP's stress for its cutoff."}, "notes": ["Our DFT code strained the relaxed crystal, in r²SCAN+rVV10."], "caution": "Some of these results are doubtful; see the notes after them.", "structure": {"cell": {"a": 8.548, "c": 5.526}, "sites": [["Cu", "4d", 0, 0.5, 0.25], ["As", "8h", 0.1598, 0.1994, 0], ["O", "8g", 0.2007, 0.7007, 0.25], ["O", "8h", 0.1257, 0.4033, 0]], "relaxed_in": "r²SCAN+rVV10", "starting_structure": "a measured one from the Crystallography Open Database"}, "values": {"bulk_modulus_in_GPa": 44, "shear_modulus_in_GPa": 18, "Young's_modulus_in_GPa": 47}, "notes_on_the_results": {"notes": ["Elastic constants in GPa (atoms relaxed under strains of about 1%, x along a and y in the plane of a and b): C₁₁ = 45.5, C₁₂ = 39.2, C₁₃ = 23.6, C₃₃ = 171, C₄₄ = 17.7, C₆₆ = 31.9.", "A polycrystal, by Hill's mean: bulk modulus 44.3 GPa, shear modulus 17.8 GPa, Young's modulus 47.0 GPa, Poisson's ratio 0.32. The crystal is so anisotropic that the mean is only a rough guide, since Reuss's and Voigt's bounds put the shear modulus between 10.4 and 25.2 GPa."]}, "run_times": {"this_calculation": ["Our DFT code, r²SCAN+rVV10 relaxation in a fixed cell for the elastic constants, 5 runs (28 atoms, 54 k-points, spin-polarised): from 17 s (1 step) to 65 s (6 steps) on 16 vCPUs, summing to 3.7 min."]}}